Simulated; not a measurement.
{"formula": "NiRuAl2", "space_group": "P4/mmm", "property": "optical response and colour of a metal", "method": {"name": "r²SCAN", "program": "dft", "known_error": "In our tests on 21 metals, its reflectance near 633 nm missed the measured one by 4 percentage points in the median, but by 19 to 28 in copper, TiN and AuAl₂, and in an earlier test by 38 in VN."}, "notes": ["The spectrum is that of independent particles, without local fields or spin–orbit coupling. The free electrons' damping isn't calculated, but taken as 0.1 eV. The transitions between bands are smeared by 0.1 eV, and their lifetimes, which would smooth peaks and dips, are left out.", "A reflectance is a flat surface's at normal incidence, and the colour is that of its mirror reflection in daylight. They and ε are means over polarisations. The film is free-standing and has that mean ε, and the sunlight is AM1.5G. The sphere is far smaller than the wavelength, and a value for a range is a mean over photon energy.", "The lowest plasmon is taken as the first energy at which ε₁ rises through zero with an ε₂ under 2, or under 5 if that zero is sharp. The strongest peak of energy loss can lie far higher. Over 8 eV ε₁ often grazes zero, so the plasmon can be many eV wide, and another zero could have counted. Its energy hasn't been tested against measurement."], "caution": "The crystal's structure or ground state is in some doubt; see the notes after the results.", "values": {"unscreened_plasma_energy_of_free_electrons_eV": 4.83, "polarisation_of_plasmon_and_onset": "none, as they are those of the mean ε", "lowest_plasmon_eV": 20.93, "interband_onset_eV": null, "reflectance_percent": {"450 nm": 45, "550 nm": 53, "633 nm": 56, "650 nm": 55}, "permittivity_at_633_nm": {"ε1": -0.43, "ε2": 23}, "interband_ε2": {"0.5 eV": 12, "0.75 eV": 17, "1 eV": 19, "1.25 eV": 19, "1.5 eV": 22, "2 eV": 22, "3 eV": 11, "5 eV": 5.8}, "plasmonic_quality_−ε1/ε2_at_633_nm": 0.02, "colour_CIELAB": {"L*": 78, "a*": 0, "b*": 8, "C*": 8}, "sunlight_absorbed_by_an_opaque_piece_percent": 46, "daylight_through_a_10_nm_film_percent": 26, "width_of_hyperbolic_range_eV": 0.0, "absorption_of_a_small_sphere_in_water_um2_per_um3": {"400 to 700 nm": 18, "700 to 1350 nm": 5.9}, "mean_interband_ε2_from_800_to_2500_nm": 18}, "structure": {"cell": {"a": 4.074, "c": 3.012}, "sites": [["Ni", "1a", 0, 0, 0], ["Ru", "1c", 0.5, 0.5, 0], ["Al", "2e", 0, 0.5, 0.5]], "relaxed_in": "r²SCAN", "starting_structure": "a calculated one from the Open Quantum Materials Database"}, "ground_state": {"method": "r²SCAN", "program": "dft", "energy_above_hull_meV_per_atom": 0, "magnetic_order": "none"}, "notes_on_the_results": {"notes": ["The mean ε₁ first rises through zero at 1.07 eV, but with an ε₂ of 20 that is too damped to count as a plasmon. The lowest zero that is sharp, or has little loss, is the plasmon at 20.93 eV.", "Up to 8 eV, the mean ε₂ of the transitions between bands has local peaks of 23 at 1.8 eV and 11 at 6.2 eV. It is already over 1 at 0.3 eV, the lowest energy that is looked at, so no onset is given. A clear window, in which it stays under 1 just above the plasmon, is looked for only where the plasmon lies under 5 eV.", "At 633 nm, by axis, ε is −1.0 + 20i across c and 0.73 + 29i along c. Depending on the polarisation, it reflects 55% across c and 59% along c, a contrast of 5 points by the unrounded values.", "Between 0.5 and 5 eV, a small sphere of it in water absorbs with its most prominent peak at 4.16 eV, where its cross-section for each volume is 43 μm² per μm³ and ε is 1.1 + 6.9i for the polarisation that absorbs most. The sphere's plasmon needs ε₁ near −3.5 and a small ε₂.", "From 2.61 eV to 2.88 eV, ε₁ is negative for one polarisation and positive for another, and that is the widest of several such stretches. But to count as hyperbolic it has to be larger in size than ε₂ in both, and no such range is 0.05 eV wide. Within that stretch it comes nearest at 2.67 eV, where ε is −0.96 + 11i across c and 1.1 + 12i along c.", "The remaining notes are on the crystal's structure and ground state.", "Learned potentials relaxed some other structures of this formula and put them higher, and DFT didn't calculate them, so one may still be lower."]}, "run_times": {"this_property": ["r²SCAN single point with independent-particle optics (4 atoms, 1,134 k-points, 27 empty bands, k·p interpolation between the k-points): 2.9 min on 4 vCPUs (AMD EPYC)."]}}